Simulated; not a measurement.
{"formula": "AlN", "crystal": "AlN", "space_group": "P6_3mc", "property": "how much a point defect lowers the lattice thermal conductivity", "of": {"defect": "Fe on Al's site", "site": "2b (0.3333, 0.6667, 0.0017)", "charge": 0, "unpaired_electrons": 5, "guest's_distance_from_that_site_in_r²SCAN_Å": 0.0, "masses_amu": {"Fe": 55.8, "Al": 27.0}, "1e20_per_cm3_as_percent_of_the_atoms": 0.1}, "series": ["Defects on Al's site in AlN, at a charge of 0, as scatterers of heat", "Fe on Al's site in AlN, at each charge, as a scatterer of heat", "Fe on Al's site in different crystals, at a charge of 0, as a scatterer of heat"], "method": {"programs": "VASP 6.6.1 for the forces, phono3py 4.13 for three-phonon scattering and the Boltzmann equation, FourPhonon 1.3 for four-phonon scattering, and our own scripts for the sum over the three lowest branches, isotope scattering (by Tamura's formula), relaxations, force constants and T-matrix", "steps": ["The defect's spin and starting structure were taken from a separate search of ours in VASP, among several structures. By that search's energies in r²SCAN, set against HSE06's band edges, this is its stable charge for Fermi levels from 0.97 to 3.72 eV above the valence-band top, in a gap of 5.6 eV.", "It was relaxed in r²SCAN in supercells of 72 and 192 sites, and from r²SCAN's structure in HSE06 and in PBEsol in 72, each at that method's own lattice constants, with its spin held. Since one k-point can distort a defect in the small supercell, r²SCAN relaxed it there with 3 symmetric ones, and the force that one alone then leaves was taken out of the other two methods' relaxations. Its distances and stretching constants are given for the large supercell in r²SCAN, and for the small one in the other two. ", "In each of those, force constants were calculated for the guest and its first neighbours, and for any far-moved or spin-bearing atoms and their neighbours, by moves of ±0.02 Å, with symmetry used for equivalent atoms. In r²SCAN's small supercell that was done for the nearest 18 atoms, out to about the second neighbours, and every method takes the outer ones' part from there. HSE06 and PBEsol take the change from the small supercell to the large one from r²SCAN. Further out, to about 9 Å, the change in the force constants comes from the defect's strain and the pure crystal's third-order constants.", "Each phonon's rate of scattering is the T-matrix's, which holds to all orders for one defect in an endless crystal (after Mingo and others, 2010). It's averaged over the defect's orientations, multiplied by the concentration, and added to the phonon's other rates. A rate that is given for a frequency is a weighted mean over the phonons within about 12% of it, each scaled to it as the fourth power (or within about 20% and as the square, for the pure crystal's). So near a sharp resonance it can be far from the rate at that very frequency. Mass and bonds interfere, so their separate parts don't add up to the whole. A resonance here is a frequency at which one scattering channel's phase shift rises through an odd multiple of π/2, where that channel scatters as strongly as it can. It may be sharp or very broad, and is counted only if the shift goes on by at least 0.1π before it falls back. The shifts are found with the crystal's spectrum smoothed over about 0.2% of its highest frequency, so a resonance that needs a sharper feature of that spectrum, such as a flat band's edge, isn't counted. In 200 tests on coarser grids of frequencies and wavevectors, 96% gave the same result within 3%. In the others the lowest resonance moved by up to 60%, or was found on only one grid.", "The pure crystal was relaxed in each method, at 0 K and with no thermal expansion. HSE06's was relaxed in r²SCAN with the hybrid's change in the forces and stress added, as found in a supercell of 72 atoms.", "Its harmonic force constants come from moving each atom by ±0.02 Å, in r²SCAN in a supercell of 192 atoms. HSE06's and PBEsol's are those, plus the method's own difference from r²SCAN in 72 atoms. Each supercell has one k-point, away from Γ, and a cutoff of 420 eV. The dipoles' long-range part has VASP's Born charges in PBEsol, and the electronic permittivity in r²SCAN from our DFT code. It's multiplied by 1.01 in HSE06 and 0.92 in PBEsol, as fitted to their distant force constants.", "Its third- and fourth-order constants were fitted to the forces in small, randomly shaken supercells, in r²SCAN and in PBEsol. HSE06 has no fit of its own. It takes r²SCAN's, with the third order multiplied by 0.99, the ratio of the two methods' cubic forces in one shaken supercell.", "The conductivity is the lattice's alone, with three-phonon, four-phonon and natural isotope scattering, and is a mean over directions unless one is named. Relaxation times were summed over a mesh of 10,625 wavevectors, except in the three lowest branches, which our own script summed over 6,000 distinct ones that crowd towards Γ. There the three- and four-phonon rates are interpolated, with the three-phonon ones near Γ calculated on meshes two and four times as fine. For longer waves than were calculated, both are taken to fall as the square of the frequency. What the full solution of the Boltzmann equation adds to the relaxation times' result was taken from a mesh of 2,025 wavevectors, and the tunnelling between branches was added."], "known_error": "This method missed our pass mark against measurements at 300 K. For 11 impurities that give few free carriers, r²SCAN's added thermal resistivity is typically off by a factor of 1.6, either way, where the mark was 1.5. The worst three are off by 2.5 to 3, and the conductivity itself typically by 22%. Of 21 pairs of their samples that differ clearly, 15 are in the right order. A twelfth impurity gave no result. The change in the force constants is cut off beyond the nearest atoms, in every method alike. Against r²SCAN's own forces for a frozen sound wave, on ten dopants, that put the bonds' part of the scattering off by about 10% in the middle of the acoustic band, and by a typical factor of 1.5 (2.7 at worst) at the lowest frequencies tested, either way. Against published calculations of 12 defects, r²SCAN's added resistivity is within 40% for nine. For three shallow dopants it's about two to four times smaller than theirs, which we haven't explained."}, "results": {"r²SCAN": {"mean_conductivity_at_300_K_W_per_m_K": {"pure": 339, "1e17 per cm³": 339, "1e18 per cm³": 334, "1e19 per cm³": 301, "1e20 per cm³": 192, "1e21 per cm³": 77.8}, "defects_per_cm3_that_lower_it_by": {"a tenth": 8.7e+18, "half": 1.5e+20}, "with_1e20_defects_per_cm3": {"fall_at_300_K_percent": 43, "added_thermal_resistivity_at_300_K_m_K_per_kW": 2.3, "conductivity_at_300_K_with_part_of_the_scattering_W_per_m_K": {"the change of mass alone": 223, "the change of the bonds alone": 289}, "other_conductivities_W_per_m_K": {"across c, at 300 K": {"pure": 347, "with_defects": 194}, "along c, at 300 K": {"pure": 324, "with_defects": 190}, "at 200 K": {"pure": 724, "with_defects": 303}, "at 400 K": {"pure": 219, "with_defects": 143}, "at 600 K": {"pure": 129, "with_defects": 96.3}, "with boundaries that limit free paths to 20 nm, at 300 K": {"pure": 36.8, "with_defects": 30.6}, "with boundaries that limit free paths to 100 nm, at 300 K": {"pure": 103, "with_defects": 66.9}, "with boundaries that limit free paths to 1000 nm, at 300 K": {"pure": 227, "with_defects": 120}}, "below_which_half_of_the_heat_is_carried_by_relaxation_times_at_300_K": {"frequency_THz": {"pure": 5.4}, "free_path_nm": {"pure": 280}}, "mean_scattering_rates_of_phonons_at_300_K_per_ns": {"2 THz": {"by_the_defects": 0.24, "by_their_mass_alone": 0.14, "by_their_bonds_alone": 0.069, "in_the_pure_crystal": 3.2}, "3 THz": {"by_the_defects": 1.6, "by_their_mass_alone": 0.87, "by_their_bonds_alone": 0.33, "in_the_pure_crystal": 7.0}, "4 THz": {"by_the_defects": 8.3, "by_their_mass_alone": 3.7, "by_their_bonds_alone": 0.99, "in_the_pure_crystal": 13}, "6 THz": {"by_the_defects": 160, "by_their_mass_alone": 53, "by_their_bonds_alone": 5.9, "in_the_pure_crystal": 32}, "8 THz": {"by_the_defects": 67, "by_their_mass_alone": 53, "by_their_bonds_alone": 27, "in_the_pure_crystal": 63}, "12 THz": {"by_the_defects": 62, "by_their_mass_alone": 41, "by_their_bonds_alone": 20, "in_the_pure_crystal": 150}}}, "lowest_resonance": {"frequency_THz": 6.1}, "the_guest's_neighbours": [{"to": "3 N", "distance_Å": 1.96, "stretching_constant_eV_per_Å2": 8.7}, {"to": "1 N", "distance_Å": 1.97, "stretching_constant_eV_per_Å2": 7.4}], "Al's_neighbours_in_the_pure_crystal": [{"to": "3 N", "distance_Å": 1.89, "stretching_constant_eV_per_Å2": 9.0}, {"to": "1 N", "distance_Å": 1.9, "stretching_constant_eV_per_Å2": 8.2}], "principal_stiffnesses_against_moving_that_atom_alone_eV_per_Å2": {"Fe": [17.3, 19.5, 19.5], "Al in the pure crystal": [20.8, 23.0, 23.0]}}, "HSE06": {"mean_conductivity_at_300_K_W_per_m_K": {"pure": 334, "1e17 per cm³": 334, "1e18 per cm³": 330, "1e19 per cm³": 299, "1e20 per cm³": 194, "1e21 per cm³": 79.3}, "defects_per_cm3_that_lower_it_by": {"a tenth": 9.3e+18, "half": 1.6e+20}, "with_1e20_defects_per_cm3": {"fall_at_300_K_percent": 42, "added_thermal_resistivity_at_300_K_m_K_per_kW": 2.2, "conductivity_at_300_K_with_part_of_the_scattering_W_per_m_K": {"the change of mass alone": 221, "the change of the bonds alone": 293}, "other_conductivities_W_per_m_K": {"across c, at 300 K": {"pure": 342, "with_defects": 195}, "along c, at 300 K": {"pure": 320, "with_defects": 192}, "at 200 K": {"pure": 712, "with_defects": 305}, "at 400 K": {"pure": 216, "with_defects": 144}, "at 600 K": {"pure": 127, "with_defects": 96.5}, "with boundaries that limit free paths to 20 nm, at 300 K": {"pure": 36.8, "with_defects": 30.9}, "with boundaries that limit free paths to 100 nm, at 300 K": {"pure": 102, "with_defects": 68.0}, "with boundaries that limit free paths to 1000 nm, at 300 K": {"pure": 224, "with_defects": 122}}, "below_which_half_of_the_heat_is_carried_by_relaxation_times_at_300_K": {"frequency_THz": {"pure": 5.3}, "free_path_nm": {"pure": 280}}, "mean_scattering_rates_of_phonons_at_300_K_per_ns": {"2 THz": {"by_the_defects": 0.24, "by_their_mass_alone": 0.15, "by_their_bonds_alone": 0.063, "in_the_pure_crystal": 3.3}, "3 THz": {"by_the_defects": 1.6, "by_their_mass_alone": 0.9, "by_their_bonds_alone": 0.3, "in_the_pure_crystal": 7.1}, "4 THz": {"by_the_defects": 8.3, "by_their_mass_alone": 3.8, "by_their_bonds_alone": 0.88, "in_the_pure_crystal": 14}, "6 THz": {"by_the_defects": 160, "by_their_mass_alone": 56, "by_their_bonds_alone": 5.4, "in_the_pure_crystal": 32}, "8 THz": {"by_the_defects": 64, "by_their_mass_alone": 52, "by_their_bonds_alone": 23, "in_the_pure_crystal": 65}, "12 THz": {"by_the_defects": 55, "by_their_mass_alone": 41, "by_their_bonds_alone": 13, "in_the_pure_crystal": 150}}}, "lowest_resonance": {"frequency_THz": 6.1}, "the_guest's_neighbours": [{"to": "3 N", "distance_Å": 1.95, "stretching_constant_eV_per_Å2": 9.0}, {"to": "1 N", "distance_Å": 1.97, "stretching_constant_eV_per_Å2": 7.7}], "Al's_neighbours_in_the_pure_crystal": [{"to": "3 N", "distance_Å": 1.89, "stretching_constant_eV_per_Å2": 8.8}, {"to": "1 N", "distance_Å": 1.9, "stretching_constant_eV_per_Å2": 7.9}], "principal_stiffnesses_against_moving_that_atom_alone_eV_per_Å2": {"Fe": [18.0, 20.3, 20.3], "Al in the pure crystal": [20.6, 22.8, 22.8]}}, "PBEsol": {"mean_conductivity_at_300_K_W_per_m_K": {"pure": 308, "1e17 per cm³": 308, "1e18 per cm³": 304, "1e19 per cm³": 274, "1e20 per cm³": 173, "1e21 per cm³": 69.0}, "defects_per_cm3_that_lower_it_by": {"a tenth": 8.8e+18, "half": 1.4e+20}, "with_1e20_defects_per_cm3": {"fall_at_300_K_percent": 44, "added_thermal_resistivity_at_300_K_m_K_per_kW": 2.5, "conductivity_at_300_K_with_part_of_the_scattering_W_per_m_K": {"the change of mass alone": 204, "the change of the bonds alone": 257}, "other_conductivities_W_per_m_K": {"across c, at 300 K": {"pure": 314, "with_defects": 173}, "along c, at 300 K": {"pure": 297, "with_defects": 173}, "at 200 K": {"pure": 644, "with_defects": 265}, "at 400 K": {"pure": 201, "with_defects": 130}, "at 600 K": {"pure": 118, "with_defects": 88.3}, "with boundaries that limit free paths to 20 nm, at 300 K": {"pure": 35.5, "with_defects": 29.4}, "with boundaries that limit free paths to 100 nm, at 300 K": {"pure": 97.6, "with_defects": 63.2}, "with boundaries that limit free paths to 1000 nm, at 300 K": {"pure": 211, "with_defects": 112}}, "below_which_half_of_the_heat_is_carried_by_relaxation_times_at_300_K": {"frequency_THz": {"pure": 5.2}, "free_path_nm": {"pure": 260}}, "mean_scattering_rates_of_phonons_at_300_K_per_ns": {"2 THz": {"by_the_defects": 0.29, "by_their_mass_alone": 0.17, "by_their_bonds_alone": 0.091, "in_the_pure_crystal": 3.7}, "3 THz": {"by_the_defects": 2.0, "by_their_mass_alone": 1.1, "by_their_bonds_alone": 0.43, "in_the_pure_crystal": 7.8}, "4 THz": {"by_the_defects": 11, "by_their_mass_alone": 4.7, "by_their_bonds_alone": 1.3, "in_the_pure_crystal": 15}, "6 THz": {"by_the_defects": 150, "by_their_mass_alone": 69, "by_their_bonds_alone": 8.4, "in_the_pure_crystal": 36}, "8 THz": {"by_the_defects": 73, "by_their_mass_alone": 47, "by_their_bonds_alone": 27, "in_the_pure_crystal": 70}, "12 THz": {"by_the_defects": 62, "by_their_mass_alone": 37, "by_their_bonds_alone": 26, "in_the_pure_crystal": 180}}}, "lowest_resonance": {"frequency_THz": 5.9}, "the_guest's_neighbours": [{"to": "3 N", "distance_Å": 1.95, "stretching_constant_eV_per_Å2": 8.3}, {"to": "1 N", "distance_Å": 1.96, "stretching_constant_eV_per_Å2": 7.2}], "Al's_neighbours_in_the_pure_crystal": [{"to": "3 N", "distance_Å": 1.89, "stretching_constant_eV_per_Å2": 8.8}, {"to": "1 N", "distance_Å": 1.9, "stretching_constant_eV_per_Å2": 7.9}], "principal_stiffnesses_against_moving_that_atom_alone_eV_per_Å2": {"Fe": [16.3, 17.8, 17.8], "Al in the pure crystal": [19.6, 21.8, 21.8]}}}, "agreement": "At 300 K, 1e20 of these defects per cm³ lower the mean conductivity by 43% in r²SCAN, 42% in HSE06 and 44% in PBEsol. So the methods agree closely on the added resistivity, whose largest value is 1.17 times the smallest. Beside that of the Al that it replaces, the guest's mean stiffness is 16% lower in r²SCAN, 12% lower in HSE06 and 18% lower in PBEsol. In every method the change of mass alone scatters more than that of the bonds. The lowest resonance is at 6.1 THz in r²SCAN, 6.1 THz in HSE06 and 5.9 THz in PBEsol.", "structure": {"host": {"cell_in_Å": {"r²SCAN": {"a": 3.105, "c": 4.976}, "HSE06": {"a": 3.104, "c": 4.975}, "PBEsol": {"a": 3.113, "c": 4.982}}, "sites_in_r²SCAN": [["Al", "2b", 0.3333, 0.6667, 0.0017], ["N", "2b", 0.3333, 0.6667, 0.3833]], "starting_structure": "a measured one from the Crystallography Open Database"}, "the_guest's_place_in_r²SCAN_as_fractions_of_the_cell": [0.333, 0.667, 0.001], "nearby_atoms_in_r²SCAN_in_Å_from_the_guest_with_x_along_a_and_y_in_the_plane_of_a_and_b": [["Fe", 0.0, 0.0, 0.0], ["N", -1.61, -0.93, -0.61], ["N", 1.61, -0.93, -0.61], ["N", 0.0, 1.86, -0.61], ["N", 0.0, 0.0, 1.97], ["N", 0.0, 0.0, -3.07], ["Al", 1.56, -0.9, 2.5], ["Al", 1.56, -0.9, -2.5], ["Al", 0.0, 1.8, 2.5], ["Al", 0.0, 1.8, -2.5], ["Al", -1.56, -0.9, 2.5], ["Al", -1.56, -0.9, -2.5], ["Al", -1.56, 2.7, 0.01], ["Al", 1.56, -2.7, 0.01], ["Al", 3.12, 0.0, 0.01], ["Al", 1.56, 2.7, 0.01], ["Al", -3.12, 0.0, 0.01], ["Al", -1.56, -2.7, 0.01]]}, "notes": {"on all the methods": ["These values are for this defect alone, spread at random, with no clusters or precipitates. The higher concentrations may be far more than the crystal can dissolve.", "Scattering by the defect's spin, or by its hopping between equivalent distortions, is left out.", "Spin–orbit coupling is left out.", "In r²SCAN, the added resistivity at 1e20 per cm³ changes by 1.7% without the finest mesh of wavevectors, by relaxation times, and by 0.61% if the second neighbours' own force constants come from the strain alone.", "The pure crystal's own force constants and scattering rates were calculated once beforehand, in 203 core-hours, which the runs below leave out."]}, "run_times": ["r²SCAN relaxation in VASP, 2 runs (72 to 192 atoms): 519 to 1,325 s each on 32 vCPUs (AMD EPYC, Intel Xeon).", "r²SCAN relaxation in VASP (72 atoms): 123 s on 16 vCPUs (Intel Xeon).", "r²SCAN force constants in VASP, 2 runs (72 atoms): 1,031 to 1,964 s each on 16 vCPUs (AMD EPYC).", "the change in the force constants, and the supercell's stability, 4 runs: 2 s each on 4 vCPUs (AMD EPYC, Intel Xeon).", "r²SCAN force constants in VASP, 3 runs (192 atoms): 2,058 to 2,163 s each on 32 vCPUs (AMD EPYC, Intel Xeon).", "the T-matrix, and the Boltzmann equation in phono3py, 3 runs: 168 to 680 s each on 16 vCPUs (AMD EPYC).", "the scattering's phase shifts, for any resonances, 3 runs: 54 to 98 s each on 16 vCPUs (AMD EPYC).", "HSE06 relaxation in VASP (72 atoms): 557 s on 16 vCPUs (AMD EPYC).", "HSE06 single point, with the orbitals' phases, in VASP (72 atoms): 445 s on 16 vCPUs (Intel Xeon).", "HSE06 force constants in VASP, 2 runs (72 atoms): 1,202 to 2,042 s each on 16 vCPUs (AMD EPYC, Intel Xeon).", "PBEsol relaxation in VASP (72 atoms): 211 s on 16 vCPUs (AMD EPYC).", "PBEsol force constants in VASP (72 atoms): 754 s on 16 vCPUs (AMD EPYC)."]}